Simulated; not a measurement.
{"formula": "RbTlGa2Cl8", "space_group": "R-3", "property": "Bader charges", "method": {"name": "r²SCAN+rVV10, with Bader's analysis of the density", "program": "our DFT code", "known_error": "In our tests on over 100 crystals, our DFT code's and VASP's mean charges of an element differed by 0.01 e in the median, and by about 0.3 e at most, in perchlorates, where our DFT code's match a calculation with all the electrons."}, "notes": ["A Bader charge is not an oxidation state: in a salt it's usually smaller, and in an alloy it also counts how the atoms share the space.", "Our own script averages the atoms' charges, and gives any maximum of the density on a bond between two like atoms of a non-metal or metalloid to those atoms.", "The values leave out spin–orbit coupling.", "The remaining notes are on the crystal's structure and ground state.", "Without spin–orbit coupling, the gap in r²SCAN+rVV10 of a halide of Tl or Pb is typically about 10% too narrow."], "structure": {"cell": {"a": 6.78, "c": 26.29}, "sites": [["Rb", "3a", 0, 0, 0], ["Tl", "3b", 0, 0, 0.5], ["Ga", "6c", 0, 0, 0.2374], ["Cl", "6c", 0, 0, 0.1548], ["Cl", "18f", -0.0043, 0.4242, 0.9332]], "relaxed_in": "r²SCAN+rVV10", "starting_structure": "a calculated one from the Alexandria database"}, "values": {"mean_charges_e": {"Rb": 0.9, "Tl": 0.81, "Ga": 1.65, "Cl": -0.63}, "mean_basin_volumes_Å3": {"Rb": 30.4, "Tl": 32.3, "Ga": 10.8, "Cl": 33.0}}, "ground_state": {"method": "r²SCAN+rVV10", "program": "our DFT code", "energy_above_hull_meV_per_atom": 5, "magnetic_order": "none"}, "run_times": {"this_property": ["Our DFT code, r²SCAN+rVV10 single point with Bader charges (12 atoms, 196 k-points): 8 s on 16 vCPUs (AMD EPYC)."]}}